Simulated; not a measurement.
{"formula": "BaLa5Te8", "space_group": "I-4", "property": "Bader charges", "method": {"name": "r²SCAN+rVV10, with Bader's analysis of the density", "program": "our DFT code", "known_error": "In our tests on over 100 crystals, our DFT code's and VASP's mean charges of an element differed by 0.01 e in the median, and by about 0.3 e at most, in perchlorates, where our DFT code's match a calculation with all the electrons."}, "notes": ["A Bader charge is not an oxidation state: in a salt it's usually smaller, and in an alloy it also counts how the atoms share the space.", "Our own script averages the atoms' charges, and gives any maximum of the density on a bond between two like atoms of a non-metal or metalloid to those atoms.", "Electrons between the atoms, as in an electride, count as an atom's unless the density has a maximum there.", "The values leave out spin–orbit coupling."], "values": {"mean_charges_e": {"Ba": 1.32, "La": 1.67, "Te": -1.21}, "mean_basin_volumes_Å3": {"Ba": 26.2, "La": 23.6, "Te": 40.1}}, "structure": {"cell": {"a": 9.775, "c": 9.727}, "sites": [["Ba", "2a", 0, 0, 0], ["La", "2c", 0, 0.5, 0.25], ["La", "8g", 0.1271, 0.2514, 0.6278], ["Te", "8g", 0.0752, 0.1781, 0.3072], ["Te", "8g", 0.0784, 0.3333, 0.9497]], "relaxed_in": "r²SCAN+rVV10", "starting_structure": "a calculated one from the Alexandria database"}, "ground_state": {"method": "r²SCAN+rVV10", "program": "our DFT code", "energy_above_hull_meV_per_atom": 5, "magnetic_order": "none"}, "notes_on_the_results": {"notes": ["The remaining notes are on the crystal's structure and ground state.", "The ground state's Fermi level lies about 0.3 eV above a gap of about 1.5 eV, with 1 electron between them for every 14 atoms."]}, "run_times": {"this_property": ["Our DFT code, r²SCAN+rVV10 single point with Bader charges (14 atoms, 192 k-points): 39 s on 16 vCPUs (AMD EPYC)."]}}